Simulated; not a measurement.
{"formula": "Mn2Ni3Ge", "space_group": "R-3m", "property": "magnetic moments under pressure", "method": {"name": "r²SCAN, from cells of slightly less and more volume with the shape and atoms relaxed, at 0 K", "program": "dft", "known_error": "In our tests of r²SCAN on three strongly magnetic metals, the net moment's fall with pressure was within 12% of the measured one in two of them, but three times too small in YFe₂, and in 29 crystals whose d ln m/d ln V was 1 or more, another meta-GGA found no magnetic order in half, and typically differed by a factor of two in the rest."}, "notes": ["r²SCAN can give V, Cr or Mn moments that are too large, or that the real metal lacks, and may then make it far too soft. In one test, on ten metals in which a third or more of the atoms were of those elements and had at least 1 μB, three bulk moduli were 24 to 43% below the measured ones, and the rest within 18%.", "The remaining notes are on the crystal's structure and ground state.", "r²SCAN can give a metal moments that are too large, or that the real one lacks, and can choose the wrong order.", "r²SCAN's large moments on Mn made several metals' volumes over 5% too large in our tests."], "values": {"log_moment_slope_with_log_volume": 0.46, "hydrostatic_bulk_modulus_GPa": 153}, "structure": {"cell": {"a": 4.825, "c": 11.181}, "sites": [["Mn", "6c", 0, 0, 0.3776], ["Ni", "9d", 0.5, 0, 0.5], ["Ge", "3a", 0, 0, 0]], "relaxed_in": "r²SCAN", "starting_structure": "a calculated one from the Alexandria database"}, "ground_state": {"method": "r²SCAN", "program": "dft", "energy_above_hull_meV_per_atom": 9, "magnetic_order": "antiferromagnetic"}, "notes_on_the_results": {"notes": ["With 2% less and more volume (steps of 0.02 in ln V), and the shape and atoms relaxed, in the same magnetic order, the pressure changes by +3.21 and −2.93 GPa, which is a bulk modulus of 153 GPa. Each 1% of volume changes a by 0.38% and c by 0.24%.", "The integral of the spin density's size, which is 1.44 μB per atom, changes by −0.94% when squeezed and by +0.90% when stretched, so d ln m/d ln V is 0.46.", "The remaining notes are on the crystal's structure and ground state.", "The crystal lies 9 meV per atom above another structure of this formula, one from our own calculations in space group P6_3/mmc."]}, "run_times": {"this_property": ["r²SCAN relaxation in a fixed cell, 5 runs (6 atoms, 11×11×11 k-mesh, spin-polarised): from 11 s (1 step) to 38 s (3 steps) on 16 vCPUs, summing to 1.8 min."]}}